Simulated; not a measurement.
{"formula": "InGaF6", "space_group": "P-31c", "property": "spin–orbit splittings at the band edges", "method": {"name": "r²SCAN with spin–orbit coupling", "program": "dft", "known_error": "In our tests on 11 semiconductors with no atom heavier than tellurium, r²SCAN's split-off energies were typically 5% under the measured ones (in Carrier and Wei, arXiv:cond-mat/0403409), while its gaps are usually too narrow, and its spin splittings have had only one test against measurement (Sakano et al., arXiv:1205.3005)."}, "notes": ["The bands, and so the gap, were made self-consistent with spin–orbit coupling, with no atom moved.", "The crystal has an inversion, which with time reversal keeps every level twofold, so no band's spins are split.", "Coordinates of k are in the reciprocal axes of the conventional cell.", "The remaining notes are on the crystal's structure and ground state.", "The gap of a halide in r²SCAN is typically 25 to 35% too narrow, by our tests."], "caution": "The crystal's structure or ground state is in some doubt; see the notes after the results.", "structure": {"cell": {"a": 4.991, "c": 9.335}, "sites": [["In", "2c", "1/3", "2/3", 0.25], ["Ga", "2b", 0, 0, 0], ["F", "12i", 0.0145, 0.3153, 0.1179]], "relaxed_in": "r²SCAN", "starting_structure": "a calculated one from the Alexandria database"}, "values": {"r²SCAN_gap_without_the_coupling_eV": 5.44, "r²SCAN_gap_with_the_coupling_eV": 5.44, "valence_top_at": "near k = (0.67, −0.33, 0.1)", "conduction_bottom_at": "Γ", "valence_spin_splitting_meV": 0, "valence_spin_splitting_coefficient_α_eV_Å": 0, "conduction_spin_splitting_meV": 0, "conduction_spin_splitting_coefficient_α_eV_Å": 0}, "ground_state": {"method": "r²SCAN", "program": "dft", "energy_above_hull_meV_per_atom": 7, "magnetic_order": "none"}, "notes_on_the_results": {"notes": ["Without the coupling, neither edge is a threefold level that lies clear of the other bands, so no split-off energy is given.", "The remaining notes are on the crystal's structure and ground state.", "The crystal lies 7 meV per atom above another structure of this formula, one from Alexandria in space group R-3."]}, "run_times": {"this_property": ["r²SCAN+SOC single point with band energies (16 atoms, 48 k-points, with a search for the band edges over many further k-points): 11 s on 16 vCPUs (AMD EPYC)."]}}